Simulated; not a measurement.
{"formula": "LaAg2BiO2Se2", "space_group": "P4mm", "property": "elastic stiffness", "method": {"name": "r²SCAN, from the stresses under small strains with the atoms relaxed, at 0 K", "program": "dft", "known_error": "In our tests of r²SCAN on semiconductors and insulators without moments, the bulk modulus was typically 6% from the measured one (167 crystals), and the shear modulus 4%, mostly too high (57)."}, "notes": ["The values leave out spin–orbit coupling.", "The remaining notes are on the crystal's structure and ground state.", "The ground state's two gaps alone don't show whether spin–orbit coupling has inverted the bands.", "r²SCAN puts Cu's and Ag's filled d levels too high, so such a compound's gap is typically 0.6 to 1.1 eV too narrow, and can close.", "With spin–orbit coupling a gap in r²SCAN is usually too narrow, unless the bands are inverted, so it needn't be nearer the real one than the gap without."], "caution": "Some of these results are doubtful; see the notes after them.", "structure": {"cell": {"a": 4.066, "c": 9.49}, "sites": [["Ag", "2c", 0.5, 0, 0], ["La", "1a", 0, 0, 0.3693], ["Bi", "1b", 0.5, 0.5, 0.6255], ["O", "2c", 0.5, 0, 0.5044], ["Se", "1a", 0, 0, 0.8064], ["Se", "1b", 0.5, 0.5, 0.204]], "relaxed_in": "r²SCAN", "starting_structure": "a calculated one from the Open Quantum Materials Database"}, "values": {"bulk_modulus_GPa": null, "shear_modulus_GPa": null, "young_modulus_GPa": null, "poisson_ratio": null, "elastically_stable": null, "elastic_constants_GPa": null, "density_g_per_cm3": 7.98}, "ground_state": {"method": "r²SCAN", "program": "dft", "energy_above_hull_meV_per_atom": 11, "magnetic_order": "none"}, "notes_on_the_results": {"notes": ["Two cells with opposite strains lie on average 0.14 meV per atom lower than they would if their stress were linear in the strain, so the stresses give no reliable elastic constants. That happens where the structure is a shallow saddle at 0 K, so that a small strain of either sign tips its atoms off their places.", "A linear fit to the stresses all the same gives, in GPa, C₁₁ = 136, C₁₂ = 50.8, C₁₃ = 50.0, C₃₃ = 92.9, C₄₄ = 4.4, C₆₆ = 45.0 (atoms relaxed under strains of about 1%, x along a and y in the plane of a and b). Hill's mean of those gives a bulk modulus of 72.8 GPa and a shear modulus of 17.1 GPa. These numbers may be far off, and don't count as results."]}, "run_times": {"this_property": ["r²SCAN relaxation in a fixed cell for the elastic constants, 4 runs (8 atoms, 294 k-points): from 22 s (4 steps) to 50 s (8 steps) on 16 vCPUs (AMD EPYC), summing to 2.4 min.", "r²SCAN relaxation in a fixed cell for the elastic constants (8 atoms, 294 k-points, 1 step): 20 s on 4 vCPUs (AMD EPYC).", "r²SCAN single point for the elastic constants (8 atoms, 294 k-points): 19 s on 4 vCPUs (AMD EPYC).", "Together these used 41 vCPU-minutes."]}}